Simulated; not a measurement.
{"formula": "KNbO3", "space_group": "Pm-3m", "property": "the elastic constants, and the bulk, shear and Young's moduli", "method": {"name": "small strains, starting from the crystal as relaxed in vdW-DF-cx", "program": "VASP 6.6.1", "run_in": "vdW-DF-cx", "as_run": ["VASP strained the relaxed crystal, in vdW-DF-cx."], "in_general": "The cell is strained slightly along each independent direction, its atoms are relaxed, and the elastic constants are read from the stresses, in the ground state's own method and magnetic order. The moduli are Hill's means for a dense polycrystal at 0 K. They say how a perfect crystal gives at first, and nothing of when it yields or breaks. Our DFT code, VASP or ABINIT gives the forces and stresses, and our own scripts fit the constants to them. Outside our DFT code they also relax the atoms, and they correct VASP's stress for its cutoff."}, "notes": ["VASP strained the relaxed crystal, in vdW-DF-cx."], "values": {"bulk_modulus_in_GPa": 187, "shear_modulus_in_GPa": 120, "Young's_modulus_in_GPa": 297}, "structure": {"cell": {"a": 3.996}, "sites": [["K", "1a", 0, 0, 0], ["Nb", "1b", 0.5, 0.5, 0.5], ["O", "3c", 0, 0.5, 0.5]], "relaxed_in": "vdW-DF-cx", "starting_structure": "a calculated one from the Materials Project"}, "notes_on_the_results": {"notes": ["Elastic constants in GPa (atoms relaxed under strains of about 1%): C₁₁ = 413, C₁₂ = 73.8, C₄₄ = 95.1.", "A polycrystal, by Hill's mean: bulk modulus 187 GPa, shear modulus 120 GPa, Young's modulus 297 GPa, Poisson's ratio 0.24."]}, "run_times": {"this_calculation": ["The learned potential PET-OMat, finite-difference Hessian to precondition DFT's relaxation, 2 runs (5 atoms): 1 s each on 4 vCPUs (AMD EPYC).", "VASP, vdW-DF-cx relaxation in a fixed cell for the elastic constants, 2 runs (5 atoms, 250 k-points, 1 step): 35 to 36 s each on 16 vCPUs (Intel Xeon).", "Together these used 19 vCPU-minutes."]}}